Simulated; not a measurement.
{"molecule": "Pt(cod)", "what": "The cross section and rate for the ionisation of (1,5-cyclooctadiene)platinum by electrons, with its polarisability, in the gas", "formula": "C8H12Pt", "ligands": {"cod": "1,5-cyclooctadiene"}, "about": "Each species is calculated as one molecule in vacuum, in its lowest form found. Molecules are chosen to fill series, and some have never been made.", "series": ["The ions of M(cod), in the gas", "The ions of PtL (L neutral), in the gas", "The ions of PtMeₙ(cod), in the gas"], "method": {"structure": "The lowest form found of the neutral, a singlet, from starts that the learned potential OrbMol-v2 proposed. It was relaxed in ωB97X-D3(BJ), in PySCF.", "cross_section": "The binary-encounter-Bethe (BEB) model of Kim and Rudd (Phys. Rev. A 50, 3954), a formula with no fitted constant, on the binding and kinetic energies of Hartree–Fock orbitals from PySCF 2.15.1. Those are in def2-TZVP. The level with the largest share (96%) of the orbital that ωB97X-D3(BJ)'s ion lacks is moved to ωB97M-V's vertical ionisation energy, as is any that lies above that, and the others keep Hartree–Fock's energies, which are often too deep. The rates depend strongly on those levels, so they're rougher than the peak. It's the total over all the ions that a collision gives, but leaves out excitation followed by autoionisation. Orbitals of like energies are listed together. Atoms beyond Ne have that basis uncontracted, and SBKJC core potentials, after Huo and Kim (Chem. Phys. Lett. 319, 576). Ionisation from those cores is left out.", "on_G₀W₀'s_levels": "The same sum, on ωB97X-D3(BJ)'s orbitals in that basis, with their binding energies from PySCF's G₀W₀ (density-fitted, by analytic continuation), and with no level moved. Each estimates a band of the photoelectron spectrum, without spin–orbit coupling, though beyond about 20 eV a real band often breaks up into satellites. Levels that DFT puts deeper than 40 eV only keep DFT's energies, and are marked so. A level's make-up is Löwdin's, in the free atoms' orbitals.", "dipole_and_polarisability": "ωB97M-V without its VV10 term, in PySCF, with all electrons in x2c-TZVPPall and diffuse functions. The polarisability is the electronic part alone, from the dipole in small static fields."}, "checks_against_measurements": ["On 1 measured peak cross section of a transition metal's compound, BEB on Hartree–Fock's levels is off by 0.30 Å² (2.0%), but that is too few to judge. BEB on G₀W₀'s levels is off by 9.7%.", "The rates, and the cross sections away from the peak, aren't checked.", "On 23 measured first photoelectron bands of transition metals' compounds (mostly closed shells), G₀W₀ is off by a mean of 0.25 eV (2.6%) and at most 0.7 eV, which passes the limit of 5% that was set beforehand. Their deeper levels aren't checked.", "On 16 measured polarisabilities (of hydrides, halides, three metallocenes and OsO4), ωB97M-V is off by a mean of 0.31 Å³ (3.6%), which passes the limit of 6% that was set beforehand, as do its trends. It had no case like this one, so this counts as unchecked."], "vertical_ionisation_energy_eV": {"ωB97M-V": 7.45, "PBE0-D3(BJ)": 7.5, "r²SCAN-D4": 7.47, "B2GP-PLYP-D3(BJ)": 7.75}, "Hartree–Fock_orbitals_[binding_eV,kinetic_eV,electrons]": [[8.1, 42.3, 2, "moved to the ionisation energy"], [9.2, 31.7, 2], [9.5, 61.2, 4], [9.8, 59.5, 2], [10.1, 52.4, 2], [10.8, 41.2, 2], [12.0, 35.1, 2], [12.7, 34.4, 2], [13.1, 34.0, 2], [13.5, 32.9, 2], [14.1, 31.9, 4], [15.0, 28.5, 2], [15.4, 36.0, 2], [15.8, 27.1, 2], [16.8, 27.0, 2], [17.1, 27.7, 2], [18.1, 24.6, 2], [18.8, 32.2, 2], [19.9, 36.5, 2], [22.2, 35.7, 2], [24.7, 37.4, 2], [25.3, 39.3, 2], [28.4, 36.1, 2], [28.4, 39.7, 2], [30.1, 36.1, 2], [68.5, 63.4, 6], [118.3, 48.7, 2], [305.4, 435.9, 16]], "BEB_cross_section_Å²": {"8 eV": 0.118, "10 eV": 0.805, "12 eV": 2.42, "15 eV": 5.45, "20 eV": 11.1, "30 eV": 19.2, "50 eV": 25.7, "70 eV": 27.0, "100 eV": 26.2, "200 eV": 20.8, "500 eV": 12.2, "1000 eV": 7.4}, "its_peak": {"eV": 72, "Å²": 27.0}, "BEB_rate_coefficient_for_Maxwellian_electrons_m³_per_s": {"kT = 2 eV": {"value": 1.3e-15, "with_the_methods'_highest_and_lowest_ionisation_energies": [1.2e-15, 1.3e-15]}, "kT = 3 eV": {"value": 8.1e-15, "with_the_methods'_highest_and_lowest_ionisation_energies": [7.7e-15, 8.1e-15]}, "kT = 5 eV": {"value": 4.4e-14, "with_the_methods'_highest_and_lowest_ionisation_energies": [4.3e-14, 4.4e-14]}, "kT = 10 eV": {"value": 2e-13, "with_the_methods'_highest_and_lowest_ionisation_energies": [2e-13, 2e-13]}}, "on_G₀W₀'s_levels": {"G₀W₀_levels_[binding_eV,kinetic_eV,electrons,make-up]": [[7.6, 45.3, 2, "61% Pt 5d, 25% Pt 6s"], [7.9, 60.8, 2, "96% Pt 5d"], [8.1, 59.2, 2, "92% Pt 5d"], [8.3, 56.6, 2, "80% Pt 5d"], [9.1, 36.1, 2, "80% C 2p"], [9.4, 52.5, 2, "69% Pt 5d, 23% C 2p"], [10.3, 39.0, 2, "64% C 2p"], [11.2, 35.5, 2, "66% C 2p, 32% H 1s"], [11.7, 35.2, 2, "68% C 2p, 28% H 1s"], [12.1, 34.1, 2, "60% C 2p, 34% H 1s"], [12.5, 34.0, 2, "68% C 2p, 25% H 1s"], [13.0, 33.0, 4, "74% C 2p, 20% H 1s"], [13.9, 29.5, 2, "57% C 2p, 35% H 1s"], [14.0, 35.9, 2, "80% C 2p"], [14.6, 27.7, 2, "71% C 2p, 25% H 1s"], [15.5, 27.7, 4, "73% C 2p"], [16.5, 24.8, 2, "69% C 2p, 23% H 1s"], [17.0, 32.7, 2, "43% C 2p, 32% H 1s"], [17.8, 37.6, 2, "45% C 2p, 29% C 2s"], [19.7, 36.3, 2, "42% C 2p, 30% C 2s"], [21.5, 38.4, 2, "45% C 2s, 35% C 2p"], [22.0, 40.3, 2, "45% C 2s, 36% C 2p"], [24.4, 38.8, 4, "63% C 2s"], [25.7, 36.6, 2, "71% C 2s"], [61.2, 64.1, 6, "100% Pt 5p", "DFT's"], [107.0, 50.1, 2, "98% Pt 5s", "DFT's"], [279.6, 435.5, 16, "99% C 1s", "DFT's"]], "BEB_cross_section_Å²": {"8 eV": 0.102, "10 eV": 1.54, "12 eV": 3.6, "15 eV": 7.54, "20 eV": 14.3, "30 eV": 23.4, "50 eV": 30.2, "70 eV": 31.3, "100 eV": 30.0, "200 eV": 23.5, "500 eV": 13.7, "1000 eV": 8.27}, "its_peak": {"eV": 69, "Å²": 31.3}, "BEB_rate_coefficient_for_Maxwellian_electrons_m³_per_s": {"kT = 2 eV": 1.9e-15, "kT = 3 eV": 1.1e-14, "kT = 5 eV": 5.8e-14, "kT = 10 eV": 2.5e-13}, "agreement": "Its first level, at 7.58 eV, is 1% below ωB97M-V's vertical ionisation energy without its spin–orbit shift. Its peak is 16% above that on Hartree–Fock's levels, and its rate at kT = 3 eV is 41% above theirs."}, "in_ωB97M-V": {"dipole_moment_D": 0.36, "mean_polarisability_Å³": 19.0}, "atoms_in_ωB97X-D3(BJ)_Å": "Pt 0.000 0.000 0.000; C -2.043 -1.032 2.040; C -2.650 -2.044 1.056; C -2.326 -3.472 1.406; C -1.210 -4.110 1.043; C -0.102 -3.501 0.227; C 0.913 -2.721 1.077; C 0.608 -1.283 1.458; C -0.601 -0.591 1.852; H -2.148 -1.418 3.071; H -2.641 -0.106 2.007; H -3.744 -1.915 1.062; H -2.305 -1.795 0.040; H -3.046 -3.999 2.045; H -1.055 -5.137 1.397; H -0.502 -2.825 -0.547; H 0.437 -4.305 -0.300; H 1.117 -3.283 2.008; H 1.874 -2.686 0.536; H 1.502 -0.832 1.915; H -0.388 0.248 2.531", "run_times": ["ωB97X-D3(BJ) relaxations of a neutral species, with its vibrations, and its single points in four functionals and with spin–orbit coupling, and its ions at that structure, its Hartree–Fock orbitals and its dipole in small fields, in PySCF (21 atoms): 925 s on 16 vCPUs (AMD EPYC).", "ωB97X-D3(BJ) single points of a neutral and its cation, with the neutral's Hartree–Fock orbitals and G0W0 levels, in PySCF (21 atoms): 161 s on 16 vCPUs (Intel Xeon)."]}